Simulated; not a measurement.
{"formula": "MnB2O4", "space_group": "P2_1/c", "property": "infrared spectrum", "method": {"name": "r²SCAN+U (U = 1.7 eV on Mn), from the harmonic vibrations at Γ and the Born charges, with those charges from Berry phases, and with the electronic permittivity in HSE06", "program": "dft", "known_error": "In our tests of r²SCAN on 200 measured infrared and Raman lines of 41 crystals, half of the frequencies were within 1.6% and nine in ten within 7%, soft ones worst, but no intensity was compared with a measurement; none of those tests was on a magnet."}, "notes": ["In our tests HSE06's electronic permittivity was 5% below the measured one in MnO, and 7 to 25% below PBEsol+U's in four oxides.", "By symmetry, the optical modes are 42Ag + 42Bg, seen in Raman spectra alone; and 41Au + 40Bu, seen in infrared spectra alone.", "Only a few kinds of bond are examined in naming a mode's motion, so it may also stretch others.", "The lines are at their harmonic, transverse frequencies. Stability away from Γ wasn't calculated. Intensities are areas, averaged over directions and for a mole of the formula as it's written. A relative one has the largest as 100, and is null where symmetry forbids the line. Brackets give the direction of the field that is absorbed. Only the main shares of the kinetic energy are given.", "The remaining notes are on the crystal's structure and ground state.", "In our tests on oxides of divalent Mn or Ni, the gap in r²SCAN with a U was mostly too narrow, by up to 1.8 eV.", "r²SCAN+U can choose the wrong magnetic order, or give one to a crystal that really has none."], "caution": "Some of these results are doubtful; see the notes after them.", "structure": {"cell": {"a": 7.121, "b": 7.468, "c": 8.79, "beta": 94.13}, "sites": [["Mn", "4e", 0.0003, 0.2141, 0.3754], ["Mn", "4e", 0.4705, 0.7425, 0.6426], ["B", "4e", 0.1824, 0.0679, 0.1378], ["B", "4e", 0.2055, 0.5637, 0.3684], ["B", "4e", 0.302, 0.1005, 0.6199], ["B", "4e", 0.3119, 0.5977, 0.8838], ["O", "4e", 0.0097, 0.5044, 0.3289], ["O", "4e", 0.1685, 0.2481, 0.5813], ["O", "4e", 0.2217, 0.7481, 0.3067], ["O", "4e", 0.2315, 0.559, 0.0316], ["O", "4e", 0.2603, 0.5587, 0.5309], ["O", "4e", 0.297, 0.0618, 0.2858], ["O", "4e", 0.3226, 0.0575, 0.7835], ["O", "4e", 0.4891, 0.1568, 0.5791]], "relaxed_in": "r²SCAN+U (U = 1.7 eV on Mn)", "starting_structure": "a calculated one from the Materials Project"}, "values": {"infrared_active_lines": 81, "strongest_line_cm-1": 841, "its_intensity_km_per_mol": 894, "total_intensity_km_per_mol": 6649, "highest_polar_longitudinal_frequency_cm-1": 1212, "lines": [{"frequency_cm-1": 87, "symmetry": "Ag", "relative_intensity": null, "raman_active": true, "kinetic_energy": "Mn 73%, O 25%"}, {"frequency_cm-1": 103, "symmetry": "Au (∥ b)", "relative_intensity": 0, "raman_active": false, "kinetic_energy": "Mn 88%"}, {"frequency_cm-1": 105, "symmetry": "Bg", "relative_intensity": null, "raman_active": true, "kinetic_energy": "Mn 73%, O 24%"}, {"frequency_cm-1": 106, "symmetry": "Bg", "relative_intensity": null, "raman_active": true, "kinetic_energy": "Mn 86%"}, {"frequency_cm-1": 116, "symmetry": "Ag", "relative_intensity": null, "raman_active": true, "kinetic_energy": "Mn 94%"}, {"frequency_cm-1": 120, "symmetry": "Bu (⊥ b)", "relative_intensity": 3, "raman_active": false, "kinetic_energy": "Mn 88%"}, {"frequency_cm-1": 122, "symmetry": "Au (∥ b)", "relative_intensity": 1, "raman_active": false, "kinetic_energy": "Mn 84%"}, {"frequency_cm-1": 130, "symmetry": "Bu (⊥ b)", "relative_intensity": 9, "raman_active": false, "kinetic_energy": "Mn 69%, O 26%"}, {"frequency_cm-1": 131, "symmetry": "Bg", "relative_intensity": null, "raman_active": true, "kinetic_energy": "O 57%, Mn 39%"}, {"frequency_cm-1": 133, "symmetry": "Ag", "relative_intensity": null, "raman_active": true, "kinetic_energy": "O 61%, Mn 33%"}, {"frequency_cm-1": 136, "symmetry": "Bu (⊥ b)", "relative_intensity": 4, "raman_active": false, "kinetic_energy": "Mn 82%"}, {"frequency_cm-1": 144, "symmetry": "Au (∥ b)", "relative_intensity": 0, "raman_active": false, "kinetic_energy": "Mn 83%"}, {"frequency_cm-1": 147, "symmetry": "Ag", "relative_intensity": null, "raman_active": true, "kinetic_energy": "Mn 91%"}, {"frequency_cm-1": 147, "symmetry": "Bg", "relative_intensity": null, "raman_active": true, "kinetic_energy": "O 46%, Mn 45%"}, {"frequency_cm-1": 162, "symmetry": "Ag", "relative_intensity": null, "raman_active": true, "kinetic_energy": "Mn 77%, O 20%"}, {"frequency_cm-1": 172, "symmetry": "Bg", "relative_intensity": null, "raman_active": true, "kinetic_energy": "Mn 68%, O 26%"}, {"frequency_cm-1": 174, "symmetry": "Au (∥ b)", "relative_intensity": 4, "raman_active": false, "kinetic_energy": "O 48%, Mn 42%"}, {"frequency_cm-1": 178, "symmetry": "Au (∥ b)", "relative_intensity": 7, "raman_active": false, "kinetic_energy": "Mn 67%, O 29%"}, {"frequency_cm-1": 187, "symmetry": "Bu (⊥ b)", "relative_intensity": 5, "raman_active": false, "kinetic_energy": "Mn 80%, O 16%"}, {"frequency_cm-1": 191, "symmetry": "Bg", "relative_intensity": null, "raman_active": true, "kinetic_energy": "Mn 50%, O 46%"}, {"frequency_cm-1": 197, "symmetry": "Ag", "relative_intensity": null, "raman_active": true, "kinetic_energy": "Mn 76%, O 21%"}, {"frequency_cm-1": 204, "symmetry": "Ag", "relative_intensity": null, "raman_active": true, "kinetic_energy": "Mn 76%, O 20%"}, {"frequency_cm-1": 204, "symmetry": "Au (∥ b)", "relative_intensity": 2, "raman_active": false, "kinetic_energy": "O 54%, Mn 35%"}, {"frequency_cm-1": 206, "symmetry": "Bu (⊥ b)", "relative_intensity": 3, "raman_active": false, "kinetic_energy": "O 72%, Mn 21%"}, {"frequency_cm-1": 207, "symmetry": "Au (∥ b)", "relative_intensity": 0, "raman_active": false, "kinetic_energy": "Mn 71%, O 26%"}, {"frequency_cm-1": 208, "symmetry": "Bg", "relative_intensity": null, "raman_active": true, "kinetic_energy": "Mn 69%, O 26%"}, {"frequency_cm-1": 218, "symmetry": "Bg", "relative_intensity": null, "raman_active": true, "kinetic_energy": "Mn 67%, O 28%"}, {"frequency_cm-1": 220, "symmetry": "Au (∥ b)", "relative_intensity": 7, "raman_active": false, "kinetic_energy": "O 72%, Mn 18%"}, {"frequency_cm-1": 227, "symmetry": "Ag", "relative_intensity": null, "raman_active": true, "kinetic_energy": "O 61%, Mn 33%"}, {"frequency_cm-1": 228, "symmetry": "Bg", "relative_intensity": null, "raman_active": true, "kinetic_energy": "O 62%, Mn 33%"}, {"frequency_cm-1": 239, "symmetry": "Bu (⊥ b)", "relative_intensity": 2, "raman_active": false, "kinetic_energy": "Mn 62%, O 35%"}, {"frequency_cm-1": 240, "symmetry": "Au (∥ b)", "relative_intensity": 0, "raman_active": false, "kinetic_energy": "O 75%, Mn 19%"}, {"frequency_cm-1": 246, "symmetry": "Bu (⊥ b)", "relative_intensity": 0, "raman_active": false, "kinetic_energy": "O 64%, Mn 31%"}, {"frequency_cm-1": 250, "symmetry": "Bg", "relative_intensity": null, "raman_active": true, "kinetic_energy": "O 66%, Mn 25%"}, {"frequency_cm-1": 251, "symmetry": "Ag", "relative_intensity": null, "raman_active": true, "kinetic_energy": "O 89%"}, {"frequency_cm-1": 256, "symmetry": "Ag", "relative_intensity": null, "raman_active": true, "kinetic_energy": "O 78%"}, {"frequency_cm-1": 257, "symmetry": "Au (∥ b)", "relative_intensity": 0, "raman_active": false, "kinetic_energy": "O 76%, B 17%"}, {"frequency_cm-1": 259, "symmetry": "Bu (⊥ b)", "relative_intensity": 2, "raman_active": false, "kinetic_energy": "O 84%"}, {"frequency_cm-1": 271, "symmetry": "Bu (⊥ b)", "relative_intensity": 22, "raman_active": false, "kinetic_energy": "Mn 54%, O 41%"}, {"frequency_cm-1": 293, "symmetry": "Bg", "relative_intensity": null, "raman_active": true, "kinetic_energy": "O 84%"}, {"frequency_cm-1": 298, "symmetry": "Au (∥ b)", "relative_intensity": 0, "raman_active": false, "kinetic_energy": "O 78%"}, {"frequency_cm-1": 302, "symmetry": "Ag", "relative_intensity": null, "raman_active": true, "kinetic_energy": "O 90%"}, {"frequency_cm-1": 304, "symmetry": "Ag", "relative_intensity": null, "raman_active": true, "kinetic_energy": "O 76%, B 17%"}, {"frequency_cm-1": 311, "symmetry": "Bu (⊥ b)", "relative_intensity": 0, "raman_active": false, "kinetic_energy": "O 86%"}, {"frequency_cm-1": 315, "symmetry": "Au (∥ b)", "relative_intensity": 0, "raman_active": false, "kinetic_energy": "O 90%"}, {"frequency_cm-1": 320, "symmetry": "Bg", "relative_intensity": null, "raman_active": true, "kinetic_energy": "O 81%"}, {"frequency_cm-1": 351, "symmetry": "Au (∥ b)", "relative_intensity": 2, "raman_active": false, "kinetic_energy": "O 79%"}, {"frequency_cm-1": 351, "symmetry": "Bg", "relative_intensity": null, "raman_active": true, "kinetic_energy": "O 88%"}, {"frequency_cm-1": 355, "symmetry": "Bu (⊥ b)", "relative_intensity": 0, "raman_active": false, "kinetic_energy": "O 89%"}, {"frequency_cm-1": 358, "symmetry": "Ag", "relative_intensity": null, "raman_active": true, "kinetic_energy": "O 83%, B 15%"}, {"frequency_cm-1": 377, "symmetry": "Bu (⊥ b)", "relative_intensity": 0, "raman_active": false, "kinetic_energy": "O 84%"}, {"frequency_cm-1": 378, "symmetry": "Ag", "relative_intensity": null, "raman_active": true, "kinetic_energy": "O 83%, B 16%"}, {"frequency_cm-1": 394, "symmetry": "Bu (⊥ b)", "relative_intensity": 0, "raman_active": false, "kinetic_energy": "O 92%"}, {"frequency_cm-1": 399, "symmetry": "Bg", "relative_intensity": null, "raman_active": true, "kinetic_energy": "O 78%"}, {"frequency_cm-1": 400, "symmetry": "Ag", "relative_intensity": null, "raman_active": true, "kinetic_energy": "O 83%, B 16%"}, {"frequency_cm-1": 410, "symmetry": "Bu (⊥ b)", "relative_intensity": 0, "raman_active": false, "kinetic_energy": "O 87%"}, {"frequency_cm-1": 412, "symmetry": "Au (∥ b)", "relative_intensity": 0, "raman_active": false, "kinetic_energy": "O 89%"}, {"frequency_cm-1": 413, "symmetry": "Bg", "relative_intensity": null, "raman_active": true, "kinetic_energy": "O 80%, B 17%"}, {"frequency_cm-1": 436, "symmetry": "Au (∥ b)", "relative_intensity": 0, "raman_active": false, "kinetic_energy": "O 86%"}, {"frequency_cm-1": 438, "symmetry": "Ag", "relative_intensity": null, "raman_active": true, "kinetic_energy": "O 81%, B 18%"}, {"frequency_cm-1": 446, "symmetry": "Bu (⊥ b)", "relative_intensity": 0, "raman_active": false, "kinetic_energy": "O 80%, B 18%"}, {"frequency_cm-1": 450, "symmetry": "Bg", "relative_intensity": null, "raman_active": true, "kinetic_energy": "O 90%"}, {"frequency_cm-1": 463, "symmetry": "Au (∥ b)", "relative_intensity": 0, "raman_active": false, "kinetic_energy": "O 88%"}, {"frequency_cm-1": 468, "symmetry": "Ag", "relative_intensity": null, "raman_active": true, "kinetic_energy": "O 81%, B 16%"}, {"frequency_cm-1": 475, "symmetry": "Bg", "relative_intensity": null, "raman_active": true, "kinetic_energy": "O 80%, B 18%"}, {"frequency_cm-1": 489, "symmetry": "Bu (⊥ b)", "relative_intensity": 0, "raman_active": false, "kinetic_energy": "O 85%"}, {"frequency_cm-1": 493, "symmetry": "Bg", "relative_intensity": null, "raman_active": true, "kinetic_energy": "O 80%, B 18%"}, {"frequency_cm-1": 494, "symmetry": "Ag", "relative_intensity": null, "raman_active": true, "kinetic_energy": "O 75%, B 23%"}, {"frequency_cm-1": 495, "symmetry": "Au (∥ b)", "relative_intensity": 0, "raman_active": false, "kinetic_energy": "O 90%"}, {"frequency_cm-1": 501, "symmetry": "Bu (⊥ b)", "relative_intensity": 0, "raman_active": false, "kinetic_energy": "O 87%"}, {"frequency_cm-1": 507, "symmetry": "Ag", "relative_intensity": null, "raman_active": true, "kinetic_energy": "O 86%"}, {"frequency_cm-1": 510, "symmetry": "Bg", "relative_intensity": null, "raman_active": true, "kinetic_energy": "O 82%, B 16%"}, {"frequency_cm-1": 517, "symmetry": "Au (∥ b)", "relative_intensity": 0, "raman_active": false, "kinetic_energy": "O 85%"}, {"frequency_cm-1": 518, "symmetry": "Ag", "relative_intensity": null, "raman_active": true, "kinetic_energy": "O 78%, B 21%"}, {"frequency_cm-1": 536, "symmetry": "Bg", "relative_intensity": null, "raman_active": true, "kinetic_energy": "O 78%, B 22%"}, {"frequency_cm-1": 538, "symmetry": "Bu (⊥ b)", "relative_intensity": 0, "raman_active": false, "kinetic_energy": "O 89%"}, {"frequency_cm-1": 550, "symmetry": "Au (∥ b)", "relative_intensity": 0, "raman_active": false, "kinetic_energy": "O 80%, B 18%"}, {"frequency_cm-1": 552, "symmetry": "Ag", "relative_intensity": null, "raman_active": true, "kinetic_energy": "O 83%, B 17%"}, {"frequency_cm-1": 567, "symmetry": "Bg", "relative_intensity": null, "raman_active": true, "kinetic_energy": "O 65%, B 35%"}, {"frequency_cm-1": 579, "symmetry": "Bu (⊥ b)", "relative_intensity": 1, "raman_active": false, "kinetic_energy": "O 74%, B 26%"}, {"frequency_cm-1": 585, "symmetry": "Bu (⊥ b)", "relative_intensity": 2, "raman_active": false, "kinetic_energy": "O 77%, B 23%"}, {"frequency_cm-1": 589, "symmetry": "Bg", "relative_intensity": null, "raman_active": true, "kinetic_energy": "O 87%"}, {"frequency_cm-1": 590, "symmetry": "Au (∥ b)", "relative_intensity": 3, "raman_active": false, "kinetic_energy": "O 80%, B 20%"}, {"frequency_cm-1": 594, "symmetry": "Au (∥ b)", "relative_intensity": 0, "raman_active": false, "kinetic_energy": "O 72%, B 27%"}, {"frequency_cm-1": 608, "symmetry": "Au (∥ b)", "relative_intensity": 0, "raman_active": false, "kinetic_energy": "O 85%"}, {"frequency_cm-1": 610, "symmetry": "Ag", "relative_intensity": null, "raman_active": true, "kinetic_energy": "O 79%, B 21%"}, {"frequency_cm-1": 614, "symmetry": "Ag", "relative_intensity": null, "raman_active": true, "kinetic_energy": "O 93%"}, {"frequency_cm-1": 630, "symmetry": "Bu (⊥ b)", "relative_intensity": 5, "raman_active": false, "kinetic_energy": "O 87%"}, {"frequency_cm-1": 630, "symmetry": "Bg", "relative_intensity": null, "raman_active": true, "kinetic_energy": "O 83%, B 16%"}, {"frequency_cm-1": 651, "symmetry": "Bu (⊥ b)", "relative_intensity": 4, "raman_active": false, "kinetic_energy": "O 76%, B 24%"}, {"frequency_cm-1": 653, "symmetry": "Au (∥ b)", "relative_intensity": 0, "raman_active": false, "kinetic_energy": "O 74%, B 26%"}, {"frequency_cm-1": 656, "symmetry": "Bg", "relative_intensity": null, "raman_active": true, "kinetic_energy": "O 75%, B 25%"}, {"frequency_cm-1": 664, "symmetry": "Ag", "relative_intensity": null, "raman_active": true, "kinetic_energy": "O 73%, B 26%"}, {"frequency_cm-1": 675, "symmetry": "Ag", "relative_intensity": null, "raman_active": true, "kinetic_energy": "O 72%, B 28%"}, {"frequency_cm-1": 677, "symmetry": "Bu (⊥ b)", "relative_intensity": 18, "raman_active": false, "kinetic_energy": "O 79%, B 21%"}, {"frequency_cm-1": 692, "symmetry": "Au (∥ b)", "relative_intensity": 1, "raman_active": false, "kinetic_energy": "O 81%, B 19%"}, {"frequency_cm-1": 697, "symmetry": "Bg", "relative_intensity": null, "raman_active": true, "kinetic_energy": "O 72%, B 28%"}, {"frequency_cm-1": 703, "symmetry": "Ag", "relative_intensity": null, "raman_active": true, "kinetic_energy": "O 68%, B 31%"}, {"frequency_cm-1": 709, "symmetry": "Bg", "relative_intensity": null, "raman_active": true, "kinetic_energy": "O 80%, B 20%"}, {"frequency_cm-1": 716, "symmetry": "Au (∥ b)", "relative_intensity": 5, "raman_active": false, "kinetic_energy": "O 81%, B 19%"}, {"frequency_cm-1": 717, "symmetry": "Ag", "relative_intensity": null, "raman_active": true, "kinetic_energy": "O 78%, B 21%"}, {"frequency_cm-1": 722, "symmetry": "Bg", "relative_intensity": null, "raman_active": true, "kinetic_energy": "O 67%, B 33%"}, {"frequency_cm-1": 735, "symmetry": "Bu (⊥ b)", "relative_intensity": 4, "raman_active": false, "kinetic_energy": "O 64%, B 36%"}, {"frequency_cm-1": 742, "symmetry": "Au (∥ b)", "relative_intensity": 25, "raman_active": false, "kinetic_energy": "O 57%, B 43%"}, {"frequency_cm-1": 754, "symmetry": "Bg", "relative_intensity": null, "raman_active": true, "kinetic_energy": "O 64%, B 36%"}, {"frequency_cm-1": 757, "symmetry": "Bu (⊥ b)", "relative_intensity": 14, "raman_active": false, "kinetic_energy": "O 71%, B 29%"}, {"frequency_cm-1": 769, "symmetry": "Bg", "relative_intensity": null, "raman_active": true, "kinetic_energy": "O 66%, B 34%", "motion": "stretches B–O"}, {"frequency_cm-1": 776, "symmetry": "Ag", "relative_intensity": null, "raman_active": true, "kinetic_energy": "O 66%, B 34%"}, {"frequency_cm-1": 787, "symmetry": "Bu (⊥ b)", "relative_intensity": 4, "raman_active": false, "kinetic_energy": "O 59%, B 40%"}, {"frequency_cm-1": 804, "symmetry": "Bu (⊥ b)", "relative_intensity": 41, "raman_active": false, "kinetic_energy": "O 57%, B 43%", "motion": "stretches B–O"}, {"frequency_cm-1": 806, "symmetry": "Au (∥ b)", "relative_intensity": 2, "raman_active": false, "kinetic_energy": "O 60%, B 39%"}, {"frequency_cm-1": 816, "symmetry": "Au (∥ b)", "relative_intensity": 0, "raman_active": false, "kinetic_energy": "O 53%, B 47%"}, {"frequency_cm-1": 829, "symmetry": "Ag", "relative_intensity": null, "raman_active": true, "kinetic_energy": "O 65%, B 35%", "motion": "stretches B–O"}, {"frequency_cm-1": 836, "symmetry": "Ag", "relative_intensity": null, "raman_active": true, "kinetic_energy": "O 56%, B 44%", "motion": "stretches B–O"}, {"frequency_cm-1": 841, "symmetry": "Bu (⊥ b)", "relative_intensity": 100, "raman_active": false, "kinetic_energy": "O 53%, B 47%", "motion": "stretches B–O"}, {"frequency_cm-1": 843, "symmetry": "Au (∥ b)", "relative_intensity": 0, "raman_active": false, "kinetic_energy": "B 51%, O 49%", "motion": "stretches B–O"}, {"frequency_cm-1": 845, "symmetry": "Bg", "relative_intensity": null, "raman_active": true, "kinetic_energy": "O 63%, B 37%", "motion": "stretches B–O"}, {"frequency_cm-1": 855, "symmetry": "Au (∥ b)", "relative_intensity": 6, "raman_active": false, "kinetic_energy": "O 61%, B 39%", "motion": "stretches B–O"}, {"frequency_cm-1": 856, "symmetry": "Bg", "relative_intensity": null, "raman_active": true, "kinetic_energy": "O 53%, B 47%", "motion": "stretches B–O"}, {"frequency_cm-1": 863, "symmetry": "Ag", "relative_intensity": null, "raman_active": true, "kinetic_energy": "O 52%, B 48%", "motion": "stretches B–O"}, {"frequency_cm-1": 869, "symmetry": "Au (∥ b)", "relative_intensity": 11, "raman_active": false, "kinetic_energy": "O 62%, B 38%", "motion": "stretches B–O"}, {"frequency_cm-1": 870, "symmetry": "Bu (⊥ b)", "relative_intensity": 53, "raman_active": false, "kinetic_energy": "B 54%, O 46%", "motion": "stretches B–O"}, {"frequency_cm-1": 873, "symmetry": "Ag", "relative_intensity": null, "raman_active": true, "kinetic_energy": "B 55%, O 45%", "motion": "stretches B–O"}, {"frequency_cm-1": 881, "symmetry": "Ag", "relative_intensity": null, "raman_active": true, "kinetic_energy": "O 57%, B 43%", "motion": "stretches B–O"}, {"frequency_cm-1": 884, "symmetry": "Au (∥ b)", "relative_intensity": 0, "raman_active": false, "kinetic_energy": "O 51%, B 49%", "motion": "stretches B–O"}, {"frequency_cm-1": 887, "symmetry": "Bu (⊥ b)", "relative_intensity": 3, "raman_active": false, "kinetic_energy": "O 59%, B 41%", "motion": "stretches B–O"}, {"frequency_cm-1": 890, "symmetry": "Bu (⊥ b)", "relative_intensity": 3, "raman_active": false, "kinetic_energy": "O 58%, B 42%", "motion": "stretches B–O"}, {"frequency_cm-1": 893, "symmetry": "Bg", "relative_intensity": null, "raman_active": true, "kinetic_energy": "B 52%, O 48%", "motion": "stretches B–O"}, {"frequency_cm-1": 904, "symmetry": "Bg", "relative_intensity": null, "raman_active": true, "kinetic_energy": "B 54%, O 46%", "motion": "stretches B–O"}, {"frequency_cm-1": 906, "symmetry": "Au (∥ b)", "relative_intensity": 95, "raman_active": false, "kinetic_energy": "O 51%, B 49%", "motion": "stretches B–O"}, {"frequency_cm-1": 919, "symmetry": "Ag", "relative_intensity": null, "raman_active": true, "kinetic_energy": "B 53%, O 47%", "motion": "stretches B–O"}, {"frequency_cm-1": 919, "symmetry": "Bu (⊥ b)", "relative_intensity": 99, "raman_active": false, "kinetic_energy": "B 54%, O 46%", "motion": "stretches B–O"}, {"frequency_cm-1": 921, "symmetry": "Ag", "relative_intensity": null, "raman_active": true, "kinetic_energy": "O 63%, B 37%", "motion": "stretches B–O"}, {"frequency_cm-1": 929, "symmetry": "Au (∥ b)", "relative_intensity": 27, "raman_active": false, "kinetic_energy": "B 75%, O 25%", "motion": "stretches B–O"}, {"frequency_cm-1": 958, "symmetry": "Ag", "relative_intensity": null, "raman_active": true, "kinetic_energy": "B 81%, O 19%", "motion": "stretches B–O"}, {"frequency_cm-1": 961, "symmetry": "Bu (⊥ b)", "relative_intensity": 17, "raman_active": false, "kinetic_energy": "B 67%, O 33%", "motion": "stretches B–O"}, {"frequency_cm-1": 965, "symmetry": "Bg", "relative_intensity": null, "raman_active": true, "kinetic_energy": "B 63%, O 37%", "motion": "stretches B–O"}, {"frequency_cm-1": 968, "symmetry": "Bu (⊥ b)", "relative_intensity": 13, "raman_active": false, "kinetic_energy": "B 74%, O 26%", "motion": "stretches B–O"}, {"frequency_cm-1": 969, "symmetry": "Bg", "relative_intensity": null, "raman_active": true, "kinetic_energy": "O 65%, B 35%", "motion": "stretches B–O"}, {"frequency_cm-1": 971, "symmetry": "Au (∥ b)", "relative_intensity": 24, "raman_active": false, "kinetic_energy": "B 89%", "motion": "stretches B–O"}, {"frequency_cm-1": 979, "symmetry": "Ag", "relative_intensity": null, "raman_active": true, "kinetic_energy": "B 87%", "motion": "stretches B–O"}, {"frequency_cm-1": 989, "symmetry": "Bu (⊥ b)", "relative_intensity": 25, "raman_active": false, "kinetic_energy": "B 75%, O 25%", "motion": "stretches B–O"}, {"frequency_cm-1": 994, "symmetry": "Bg", "relative_intensity": null, "raman_active": true, "kinetic_energy": "B 83%, O 17%", "motion": "stretches B–O"}, {"frequency_cm-1": 1018, "symmetry": "Au (∥ b)", "relative_intensity": 13, "raman_active": false, "kinetic_energy": "B 67%, O 33%", "motion": "stretches B–O"}, {"frequency_cm-1": 1022, "symmetry": "Bg", "relative_intensity": null, "raman_active": true, "kinetic_energy": "B 72%, O 27%", "motion": "stretches B–O"}, {"frequency_cm-1": 1027, "symmetry": "Bu (⊥ b)", "relative_intensity": 1, "raman_active": false, "kinetic_energy": "B 64%, O 35%", "motion": "stretches B–O"}, {"frequency_cm-1": 1040, "symmetry": "Bg", "relative_intensity": null, "raman_active": true, "kinetic_energy": "B 72%, O 28%", "motion": "stretches B–O"}, {"frequency_cm-1": 1044, "symmetry": "Ag", "relative_intensity": null, "raman_active": true, "kinetic_energy": "B 76%, O 24%", "motion": "stretches B–O"}, {"frequency_cm-1": 1045, "symmetry": "Au (∥ b)", "relative_intensity": 3, "raman_active": false, "kinetic_energy": "B 64%, O 36%", "motion": "stretches B–O"}, {"frequency_cm-1": 1047, "symmetry": "Bu (⊥ b)", "relative_intensity": 7, "raman_active": false, "kinetic_energy": "B 70%, O 30%", "motion": "stretches B–O"}, {"frequency_cm-1": 1056, "symmetry": "Ag", "relative_intensity": null, "raman_active": true, "kinetic_energy": "B 74%, O 26%", "motion": "stretches B–O"}, {"frequency_cm-1": 1062, "symmetry": "Bg", "relative_intensity": null, "raman_active": true, "kinetic_energy": "B 70%, O 30%", "motion": "stretches B–O"}, {"frequency_cm-1": 1062, "symmetry": "Au (∥ b)", "relative_intensity": 9, "raman_active": false, "kinetic_energy": "B 60%, O 40%", "motion": "stretches B–O"}, {"frequency_cm-1": 1069, "symmetry": "Bu (⊥ b)", "relative_intensity": 9, "raman_active": false, "kinetic_energy": "B 53%, O 47%", "motion": "stretches B–O"}, {"frequency_cm-1": 1073, "symmetry": "Ag", "relative_intensity": null, "raman_active": true, "kinetic_energy": "B 51%, O 49%", "motion": "stretches B–O"}, {"frequency_cm-1": 1079, "symmetry": "Au (∥ b)", "relative_intensity": 0, "raman_active": false, "kinetic_energy": "O 51%, B 49%", "motion": "stretches B–O"}, {"frequency_cm-1": 1079, "symmetry": "Bg", "relative_intensity": null, "raman_active": true, "kinetic_energy": "B 57%, O 42%", "motion": "stretches B–O"}, {"frequency_cm-1": 1092, "symmetry": "Bg", "relative_intensity": null, "raman_active": true, "kinetic_energy": "B 54%, O 45%", "motion": "stretches B–O"}, {"frequency_cm-1": 1093, "symmetry": "Au (∥ b)", "relative_intensity": 0, "raman_active": false, "kinetic_energy": "B 67%, O 32%", "motion": "stretches B–O"}, {"frequency_cm-1": 1102, "symmetry": "Ag", "relative_intensity": null, "raman_active": true, "kinetic_energy": "B 65%, O 35%", "motion": "stretches B–O"}, {"frequency_cm-1": 1115, "symmetry": "Bu (⊥ b)", "relative_intensity": 13, "raman_active": false, "kinetic_energy": "B 63%, O 37%", "motion": "stretches B–O"}, {"frequency_cm-1": 1129, "symmetry": "Ag", "relative_intensity": null, "raman_active": true, "kinetic_energy": "B 63%, O 37%", "motion": "stretches B–O"}, {"frequency_cm-1": 1142, "symmetry": "Bg", "relative_intensity": null, "raman_active": true, "kinetic_energy": "B 71%, O 28%", "motion": "stretches B–O"}, {"frequency_cm-1": 1162, "symmetry": "Bu (⊥ b)", "relative_intensity": 3, "raman_active": false, "kinetic_energy": "B 69%, O 31%", "motion": "stretches B–O"}, {"frequency_cm-1": 1181, "symmetry": "Au (∥ b)", "relative_intensity": 0, "raman_active": false, "kinetic_energy": "B 72%, O 28%", "motion": "stretches B–O"}]}, "ground_state": {"method": "r²SCAN+U", "program": "dft", "energy_above_hull_meV_per_atom": 20, "magnetic_order": "antiferromagnetic"}, "notes_on_the_results": {"notes": ["The second strongest line, at 919 cm⁻¹, is 99% as strong as the strongest, so a small error could make them change places.", "The Born charges, as means over directions and each element's atoms, are 2.50 for Mn, 2.54 for B and −1.89 for O. A line's dipole needn't follow from the mean Born charges, since their principal values run from −2.69 to −1.19 for O."]}, "run_times": {"this_property": ["r²SCAN+U finite-difference Γ-point phonons with their ground state (56 atoms, 24 k-points, spin-polarised): 45 min on 16 vCPUs (AMD EPYC).", "r²SCAN+U single point with Berry-phase polarisation, 85 runs (56 atoms, 36 k-points, spin-polarised): 23 to 57 s each on 16 vCPUs (AMD EPYC), summing to 56 min.", "HSE06 single point (56 atoms, 8 k-points, spin-polarised): 64 s on 16 vCPUs (AMD EPYC).", "HSE06 DFPT permittivity and Born charges with their ground state (56 atoms, 8 k-points, further k-points of its own for the field's response, spin-polarised): 9.0 min on 32 vCPUs (AMD EPYC).", "Together these used 32 vCPU-hours."]}}